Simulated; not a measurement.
{"formula": "MgIrTlH6", "space_group": "P312", "property": "orbital make-up of the electronic states", "method": {"name": "r²SCAN, with Löwdin's projections of the states", "program": "our DFT code", "known_error": "In our tests on 61 crystals, our DFT code and VASP agreed within 0.05 eV on a centre and 1 point on a share nine times in ten, but another choice of orbitals often changes a share by 10 to 60% of itself, and typically moves a centre by 0.1 eV, or by 0.3 for an early metal's d and 0.7 for a metal's p."}, "notes": ["Our DFT code projects the states on free atoms' orbitals, made orthogonal by Löwdin's method, and our own script averages over energy, so counts and shares are approximate.", "A shell's centre is the mean energy of the middle 80% of its filled states, over all its element's atoms, and its marks are the means around their 10% and 90% points. Its count includes its share of the bonds, so a formally empty shell has one too.", "Energies are from the valence-band top, and states are counted down to −12 eV, or −17 for Tl 6s and Tl 6p. A shell may have gaps between its marks, so its centre is a mean and needn't be a level. Weight in a distant band can pull a mark far out, and the centre too.", "The shares of the highest filled and the lowest empty state are means over any states that are degenerate with them. Those within 0.3 eV can differ, since a flatter band nearby can outweigh that state.", "The rest of the states lies in shells that aren't named, such as most elements' outer s, or in no orbital, as between the atoms. Most metals' empty p shells aren't projected on, so their neighbours' counts and shares take in part of that weight.", "These states are calculated without spin–orbit coupling, which would split Ir 5d and Tl 6p.", "The remaining notes are on the crystal's structure and ground state.", "The gap in r²SCAN is typically 20 to 30% too narrow, by our tests.", "With spin–orbit coupling a gap in r²SCAN is usually too narrow, so it needn't be nearer the real one than the gap without."], "structure": {"cell": {"a": 4.743, "c": 5.798}, "sites": [["Mg", "1a", 0, 0, 0], ["Ir", "1c", "1/3", "2/3", 0], ["Tl", "1f", "2/3", "1/3", 0.5], ["H", "6l", 0.0522, 0.3963, 0.1777]], "relaxed_in": "r²SCAN", "starting_structure": "a calculated one from the Alexandria database"}, "values": {"filled_shells": {"Ir 5d": {"electrons_per_atom": 8.1, "centre_eV": -1.66, "lower_mark_eV": -4.8, "upper_mark_eV": -0.5}, "Tl 6s": {"electrons_per_atom": 1.9, "centre_eV": -3.69, "lower_mark_eV": -6.1, "upper_mark_eV": -0.7}, "Tl 6p": {"electrons_per_atom": 0.8, "centre_eV": -2.94, "lower_mark_eV": -6.1, "upper_mark_eV": -1.0}, "H 1s": {"electrons_per_atom": 1.3, "centre_eV": -3.18, "lower_mark_eV": -6.2, "upper_mark_eV": -0.8}}, "shares_within_0.3_eV_of_the_valence_band_top_percent": {"H 1s": 42, "Ir 5d": 33, "Tl 6s": 22, "Tl 6p": 1, "the rest": 3}, "shares_within_0.3_eV_of_the_conduction_band_bottom_percent": {"Tl 6p": 66, "Ir 5d": 22, "H 1s": 7, "the rest": 5}, "shares_of_the_highest_filled_state_percent": {"H 1s": 56, "Tl 6s": 41, "the rest": 3}, "shares_of_the_lowest_empty_state_percent": {"Tl 6p": 68, "Ir 5d": 24, "H 1s": 5, "the rest": 4}}, "ground_state": {"method": "r²SCAN", "program": "our DFT code", "energy_above_hull_meV_per_atom": 27, "magnetic_order": "none"}, "run_times": {"this_property": ["Our DFT code, r²SCAN single point with density of states (9 atoms, 180 k-points, 1,960-point k-mesh for the density of states): 13 s on 16 vCPUs (Intel Xeon)."]}}